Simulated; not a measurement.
{"material": "P-3m1 Ni₂In₃(10-10) on Pnma Ni₃B(010)", "family": "joints between two conductors", "design": {"substrate": "Ni3B", "film": "Ni2In3", "fit": 1}, "method": "One abrupt interface between two stoichiometric slabs in vacuum, at 0 K, with the film strained to the substrate. Indices are on the axes of each space group's standard setting. Each crystal was relaxed beforehand in r²SCAN+rVV10 in VASP. The learned potential PET-MAD ranked its faces and endings, and with D3 chose the arrangement, and but for magnetic metals and some other magnets set the film's thinning and inner displacements and each slab's far face, which DFT holds as they are. r²SCAN+rVV10 in our DFT code (PAW, 480 eV, dipole correction) relaxed up to 6 Å on each side of the interface, and the same atoms of each slab alone, for up to three pairs of endings. The values are those of the pair with the highest work of separation less the cost of its two cuts, which is the potential's less what the bare slabs gain in DFT.", "check_against_measurements": {"summary": "The works were compared with published values for 30 pairs. The 6 pairs of solid elements, whose values rest on estimated surface energies, were 0.27 J/m² off (root mean square), but the 24 of a metal on a carbide, nitride or boride, mostly measured as liquid drops and then raised by 28% (the median by which the solid metals' calculated surface energies exceed their liquids' measured surface tensions), were 1.3 J/m² too high on average, and their differences hardly beat predicting none (1.15 against 1.26 J/m²). The work functions of 41 faces, nearly all of elements, were 0.31 eV off, and 0.11 eV too low on average. Works between other compounds, and the distance, are unchecked. About a fifth of the library was added after this comparison: most of its magnets, ordered alloys and semimetals, every crystal of over 24 atoms, and those with Pr, Nd or a noble gas.", "properties": {"work of separation": {"bar": "missed, with an error in a change of 1.18 J/m², against a bar of 0.45 and 1.44 for predicting no change", "least_change_taken_as_resolved": "1.45 J/m²"}, "contact potential": {"bar": "missed, with an error in a change of 0.41 eV, against a bar of 0.30 and 0.82 for predicting no change", "least_change_taken_as_resolved": "0.45 eV"}}}, "warnings": ["Nothing tests how far the two crystals would react in time, or whether this interface could be grown. Other faces, endings or oxygen contents can give very different values."], "substrate": {"formula": "Ni3B", "space_group": "Pnma", "lattice_lengths_A": [5.139, 6.54, 4.328], "face": "(010)", "cells_in_the_ending": 1, "outer_planes_before_relaxing": "Ni₂, Ni₂B₂ at 1.2 Å, Ni₂ at 2.5 Å", "on_the_relaxed_bare_face": "each element's outermost atom lies at a depth of 0.0 Å for Ni and 1.2 Å for B", "bare_work_function_eV": 4.37}, "film": {"formula": "Ni2In3", "space_group": "P-3m1", "lattice_lengths_A": [4.377, 4.377, 5.264], "face": "(10-10)", "cells_in_the_ending": 1, "outer_planes_before_relaxing": "NiIn, NiIn at 1.3 Å, In at 2.5 Å", "on_the_relaxed_bare_face": "each element's outermost atom lies at a depth of 0.0 Å for In and 0.3 Å for Ni", "note": "The lattice lengths are the unstrained crystal's, and the bare levels the strained film's.", "bare_work_function_eV": 4.33}, "fit": "1 cell of Ni₂In₃(10-10) on 1 of Ni₃B(010), with [1-210] along [001], in 22.2 Å² and 52 atoms; the film is strained by −1.1% and −2.4% in the plane and +1.5% along its normal", "values": {"work_of_separation_J_per_m2": 4.28, "shortest_distance_across_A": 2.31, "contact_potential_eV": -0.05}, "standard_errors": {}, "definitions": {"work_of_separation_J_per_m2": "The energy to part the interface into two relaxed slabs, with the film still strained.", "shortest_distance_across_A": "The shortest distance between an atom of the substrate and one of the film.", "contact_potential_eV": "The film's work function less the substrate's, on the bare faces that join."}, "search": ["the learned potential PET-MAD, with D3's dispersion, relaxed 96 placings of 6 pairs of endings, and has a work of separation of 4.38 J/m² for this one", "Ni₃B ends, before relaxing and in one cell of its face, in Ni₂, Ni₂B₂ at 1.2 Å, Ni₂ at 2.5 Å", "Ni₂In₃ ends, before relaxing and in one cell of its face, in NiIn, NiIn at 1.3 Å, In at 2.5 Å"], "other_endings": ["in the same DFT with Ni₃B ending in Ni₂, Ni₂ at 0.8 Å, Ni₂B₂ at 2.0 Å, which ranks 0.20 J/m² behind: contact potential −0.58 eV and work of separation 4.26 J/m², with a bare work function of 4.91 eV for Ni₃B and Ni–Ni nearest across (its joined cell's furthest atom, of Ni, moved 0.35 Å)", "in the same DFT with Ni₂In₃ ending in In, NiIn at 1.3 Å, NiIn at 2.5 Å, which ranks 0.71 J/m² behind: contact potential −0.21 eV and work of separation 3.57 J/m², with a bare work function of 4.16 eV for Ni₂In₃ and In–Ni nearest across (its joined cell's furthest atom, of In, moved 0.23 Å)"], "bonding": "shortest distance across 2.31 Å (Ni–B, the film's atom first); contacts within 1.17 times their covalent radii and 0.7 Å of both atoms' shortest: Ni–B 4.5 per nm² at 2.31 Å, Ni–Ni 31.5 per nm² at 2.44–2.82 Å, In–Ni 31.5 per nm² at 2.46–2.91 Å", "structure": {"cell_A": [[4.328, 0.0, 0.0], [0.0, 5.139, 0.0], [0.0, 0.0, 40.32]], "symbols": "Ni Ni Ni Ni B B Ni Ni Ni Ni Ni Ni B B Ni Ni Ni Ni Ni Ni B B Ni Ni Ni Ni Ni Ni B B Ni Ni In Ni In Ni In In Ni In Ni In In Ni In Ni In In Ni In Ni In", "substrate_atoms": 32, "positions_from_the_learned_potential_A": [[1.47, 4.22, 6.53], [0.68, 1.65, 6.53], [3.72, 5.0, 7.61], [2.76, 2.42, 7.61], [0.27, 3.18, 7.69], [1.88, 0.61, 7.69], [0.66, 1.64, 8.91], [1.5, 4.21, 8.91], [3.66, 3.5, 9.68], [2.83, 0.93, 9.68], [0.56, 0.14, 10.92], [1.6, 2.71, 10.92], [4.06, 1.97, 10.91], [2.42, 4.54, 10.91], [2.83, 0.93, 12.14], [3.66, 3.5, 12.14], [1.49, 4.21, 12.94], [0.67, 1.64, 12.94], [3.76, 5.0, 14.16], [2.73, 2.42, 14.18], [0.25, 3.18, 14.17], [1.9, 0.6, 14.18], [0.65, 1.64, 15.39], [1.5, 4.2, 15.39], [3.66, 3.54, 16.19], [2.81, 0.9, 16.22], [0.63, 0.15, 17.44], [1.58, 2.72, 17.43], [4.05, 1.98, 17.31], [2.45, 4.53, 17.48], [3.03, 0.89, 18.67], [3.64, 3.43, 18.65], [3.25, 2.96, 33.79], [1.09, 2.57, 32.48], [1.08, 5.13, 32.65], [3.25, 4.0, 31.22], [3.24, 1.43, 31.13], [1.08, 3.32, 29.94], [3.25, 2.54, 28.62], [3.25, 5.09, 28.64], [1.08, 4.02, 27.38], [1.08, 1.46, 27.36], [3.25, 3.28, 26.09], [1.08, 2.54, 24.8], [1.08, 5.1, 24.82], [3.26, 4.01, 23.54], [3.24, 1.46, 23.54], [1.09, 3.3, 22.26], [3.18, 2.51, 20.98], [3.35, 5.04, 21.05], [1.44, 4.19, 19.55], [0.97, 1.65, 19.78]], "relaxed_positions_A": [[1.47, 4.22, 6.53], [0.68, 1.65, 6.53], [3.72, 5.0, 7.61], [2.76, 2.42, 7.61], [0.27, 3.18, 7.69], [1.88, 0.61, 7.69], [0.66, 1.64, 8.91], [1.5, 4.21, 8.91], [3.66, 3.5, 9.68], [2.83, 0.93, 9.68], [0.56, 0.14, 10.92], [1.6, 2.71, 10.92], [4.06, 1.97, 10.91], [2.42, 4.54, 10.91], [2.83, 0.93, 12.14], [3.66, 3.5, 12.14], [1.49, 4.21, 12.94], [0.67, 1.64, 12.94], [3.76, 5.0, 14.17], [2.72, 2.43, 14.18], [0.26, 3.18, 14.17], [1.89, 0.6, 14.18], [0.66, 1.65, 15.4], [1.49, 4.2, 15.39], [3.66, 3.53, 16.21], [2.83, 0.89, 16.22], [0.63, 0.14, 17.44], [1.59, 2.7, 17.44], [4.05, 1.97, 17.33], [2.45, 4.52, 17.5], [3.03, 0.88, 18.7], [3.64, 3.43, 18.67], [3.24, 2.97, 33.82], [1.08, 2.59, 32.51], [1.07, 5.15, 32.68], [3.24, 4.01, 31.25], [3.24, 1.44, 31.16], [1.08, 3.33, 29.97], [3.24, 2.56, 28.65], [3.24, 5.11, 28.67], [1.08, 4.03, 27.41], [1.08, 1.48, 27.39], [3.24, 3.3, 26.12], [1.08, 2.56, 24.83], [1.08, 5.11, 24.85], [3.25, 4.02, 23.57], [3.23, 1.47, 23.56], [1.08, 3.3, 22.29], [3.16, 2.51, 21.0], [3.35, 5.04, 21.08], [1.45, 4.19, 19.56], [0.96, 1.66, 19.8]], "largest_force_eV_per_A": 0.015}, "run_times": ["structure search with the learned potential PET-MAD and D3 (52 atoms): 200 s on 16 vCPUs (AMD EPYC).", "r²SCAN+rVV10 relaxation of a slab in our DFT code, 7 runs (20 to 52 atoms): 41 to 143 s each on 16 vCPUs (AMD EPYC, Intel Xeon).", "r²SCAN+rVV10 single point of a slab in our DFT code, 7 runs (20 to 52 atoms): 20 to 195 s each on 16 vCPUs (AMD EPYC, Intel Xeon)."]}